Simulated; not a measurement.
{"formula": "LiTl2RhBr6", "space_group": "P-3m1", "property": "band gap", "method": {"name": "HSE06, without phonons or spin–orbit coupling, but for the values that name the coupling", "program": "dft", "known_error": "In our tests on 13 compounds of Ru, Rh or Os without moments, to which it gave under 2.3 eV, HSE06's gap was always wider than the measured one, by 0.35 eV on average."}, "notes": ["If this gap lies between the filled and the empty d levels of Rh, excitations within that shell can absorb light far below it.", "HSE06's band edges were sought on its k-mesh, at points where the ground state's bands lie at or near their edges, and where its own levels pointed to a narrower gap. So a place that symmetry doesn't fix is usually taken from those bands, and is only rough.", "The change that spin–orbit coupling makes to the gap is from HSE06 made self-consistent with it.", "In our tests on five halides of Tl or Pb, HSE06's gap with the coupling was 0.4 to 1.0 eV narrower than the measured one.", "Coordinates of k are in the reciprocal axes of the conventional cell."], "structure": {"cell": {"a": 7.174, "c": 6.245}, "sites": [["Li", "1a", 0, 0, 0], ["Tl", "2d", "1/3", "2/3", 0.3038], ["Rh", "1b", 0, 0, 0.5], ["Br", "6i", 0.1641, 0.8359, 0.7296]], "relaxed_in": "r²SCAN+rVV10", "starting_structure": "a calculated one, made by putting other elements into a structure from the Materials Project or the Crystallography Open Database and relaxing it with the learned potential PET-OMat"}, "values": {"band_gap_eV": 2.63, "gap_type": "indirect", "valence_top_at": "near k = (0.37, 0.26, 0)", "conduction_bottom_at": "L", "least_direct_gap_eV": 2.74, "least_direct_gap_at": "M", "band_gap_with_spin_orbit_eV": 2.51, "least_direct_gap_with_spin_orbit_eV": 2.69}, "ground_state": {"method": "r²SCAN+rVV10", "program": "dft", "energy_above_hull_meV_per_atom": 4, "band_gap_eV": 1.58, "band_gap_with_spin_orbit_eV": 1.47, "magnetic_order": "none"}, "run_times": {"this_property": ["HSE06 single point with band energies, 2 runs (10 atoms, bands at 3 k-points): 8 s (18 k-points) and 12 s (48 k-points) on 16 vCPUs (AMD EPYC).", "HSE06+SOC single point with band energies (10 atoms, 18 k-points, bands at 3 k-points): 57 s on 16 vCPUs (AMD EPYC).", "Together these used 21 vCPU-minutes."]}}